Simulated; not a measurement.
{"formula": "Zr3O3N2", "space_group": "Cmc2_1", "property": "piezoelectric response", "method": {"name": "r²SCAN, from the Berry phases and stresses of strained cells, the Born charges and the vibrations at Γ, at 0 K", "program": "dft", "known_error": "In our tests of r²SCAN on three crystals like wurtzite, d₃₃ was 2 to 20% from the measured one, and a soft crystal's coefficients, or those whose electrons' and atoms' parts largely cancel, can be much further off."}, "notes": ["The coefficients are the independent ones of one domain, in Voigt's notation, with x along a and y in the plane of a and b. e is for a held strain, and d for a free crystal. Both change sign in the inverted crystal.", "The remaining notes are on the crystal's structure and ground state.", "The gap in r²SCAN is typically 20 to 30% too narrow, by our tests."], "values": {"largest_longitudinal_e_C_per_m2": 0.65, "largest_longitudinal_d_pC_per_N": 2.2, "largest_shear_d_pC_per_N": 3.2, "size_of_hydrostatic_d_pC_per_N": 2.6, "largest_longitudinal_g_mV_m_per_N": 12.6, "largest_thickness_coupling_k2_percent": 0.7, "largest_shear_thickness_coupling_k2_percent": 0.7, "largest_clamped_film_e31f_C_per_m2": 0.23, "largest_harvesting_figure_GPa": 0.25, "e_C_per_m2": {"e15": 0.28, "e24": 0.08, "e31": 0.49, "e32": 0.21, "e33": 0.64}, "d_pC_per_N": {"d15": 3.2, "d24": 0.9, "d31": 1.1, "d32": -0.5, "d33": 1.9}, "elastic_constants_GPa": {"C11": 290, "C12": 150, "C13": 120, "C22": 330, "C23": 103, "C33": 294, "C44": 88.0, "C55": 88.2, "C66": 32.7}}, "structure": {"cell": {"a": 3.966, "b": 10.741, "c": 10.794}, "sites": [["Zr", "4a", 0, 0.1352, 0], ["Zr", "4a", 0, 0.1372, 0.3839], ["Zr", "4a", 0, 0.1841, 0.69], ["O", "4a", 0, 0.0433, 0.822], ["O", "4a", 0, 0.245, 0.1793], ["O", "4a", 0, 0.308, 0.5203], ["N", "4a", 0, 0.048, 0.5524], ["N", "4a", 0, 0.2924, 0.8636]], "relaxed_in": "r²SCAN", "starting_structure": "a calculated one from the Materials Project"}, "ground_state": {"method": "r²SCAN", "program": "dft", "energy_above_hull_meV_per_atom": 67, "magnetic_order": "none"}, "notes_on_the_results": {"notes": ["The longitudinal e is largest in size along (x, y, z) = (0.37, 0.00, 0.93), at +0.65 C/m². Of that, −0.06 comes from the electrons with the atoms held, and +0.71 from the atoms' shifts.", "A plate's most nearly longitudinal thickness vibration has a coupling k² of up to 0.7%, with the plate's normal along (x, y, z) = (0.57, 0.00, 0.82). Along it, the static permittivity with the cell held is 21.3, and the stiffness against stretching is 295 GPa. A shear thickness vibration's k² is up to 0.7%, with the normal along a. Its motion is along (x, y, z) = (0.00, 0.00, 1.00), with an e of 0.28 C/m² in size and a stiffness at zero field of 88.2 GPa. The static permittivity along that normal is 15.2.", "In a film that its substrate holds in the plane, the transverse coefficient e₃₁,f, which is the charge on its faces for a stretch in the plane, is up to 0.23 C/m² in size, with the film's normal along (x, y, z) = (0.00, 0.31, 0.95). With that normal, e₃₁,f is +0.23 C/m² for a stretch along (x, y, z) = (1.00, 0.00, 0.00), against +0.02 for one across that. Of the +0.23, +0.18 comes from the electrons with the atoms held, and +0.05 from the atoms' shifts. The harvesting figure e₃₁,f²/ε is up to 0.25 GPa, with the normal along (x, y, z) = (0.00, 0.43, 0.90), where the film's relative permittivity is 23.1.", "In size, the largest longitudinal d is 2.2 pC/N, along (x, y, z) = (0.64, 0.00, 0.77). The largest voltage coefficient g of a plate with electrodes on its faces, which is d over the free crystal's permittivity, both along its normal, is 12.6 mV m/N, along (x, y, z) = (0.77, 0.00, 0.64). The largest shear coefficient of any cut is 3.2 pC/N in size, with the field along a, and the shear in a plane that contains the field. The hydrostatic coefficient, which is the polarisation that an equal pressure on all sides gives, is 2.6 pC/N in size. For a field along the polar axis, in whichever sense gives the larger result, the least of the three principal strain coefficients is −0.5 pC/N. That is no further from zero than its error of 0.8 pC/N, so its sign isn't settled.", "The remaining notes are on the crystal's structure and ground state.", "Another structure of this formula, one from the Materials Project in space group Cm, lies 64 meV per atom below the crystal."]}, "run_times": {"this_property": ["r²SCAN DFPT Γ-point phonons, permittivity and Born charges with their ground state (16 atoms, 48 k-points, further k-points of its own for the field's response): 32 s on 16 vCPUs (AMD EPYC).", "r²SCAN single point with Berry-phase polarisation, 7 runs (16 atoms, 147 k-points): 20 to 26 s each on 4 vCPUs, summing to 2.6 min.", "Together these used 19 vCPU-minutes."]}}